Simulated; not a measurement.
{"formula": "CaTaNb2O8", "space_group": "Cmmm", "property": "a calculation that gave no result", "of": {"calculation": "magnetocrystalline anisotropy", "settings": {"functional": "r2SCAN", "self-consistent": false}}, "method": {"name": "magnetocrystalline anisotropy, for the crystal as relaxed in r²SCAN", "program": "dft"}, "notes": ["The remaining notes are on the crystal's structure and ground state.", "Without a U, r²SCAN can turn an insulating oxide or halide with moments into a metal.", "r²SCAN can give a metal moments that are too large, or that the real one lacks, and can choose the wrong order."], "caution": "The crystal's structure or ground state is in some doubt; see the notes after the results.", "structure": {"cell": {"a": 6.715, "b": 6.934, "c": 6.393}, "sites": [["Ca", "2a", 0, 0, 0], ["Ta", "2d", 0, 0, 0.5], ["Nb", "4l", 0, 0.5, 0.2523], ["O", "4i", 0, 0.3267, 0], ["O", "4j", 0, 0.2904, 0.5], ["O", "8o", 0.2082, 0, 0.2829]], "relaxed_in": "r²SCAN", "starting_structure": "a calculated one from the Alexandria database"}, "ground_state": {"method": "r²SCAN", "program": "dft", "energy_above_hull_meV_per_atom": 83, "magnetic_order": "ferromagnetic", "kind_of_order_is_decided_in_this_method": false}, "notes_on_the_results": {"notes": ["The anisotropy is not settled, since the spins' response to spin–orbit coupling could not be solved in second variation. Self-consistent runs, which don't need that response, weren't made.", "The remaining notes are on the crystal's structure and ground state.", "The magnetic order is undecided, since the lowest states are too close to rank with confidence."]}, "run_times": {"this_calculation": ["r²SCAN single point with force-theorem magnetic anisotropy, stopped by an error (12 atoms, 108 k-points, spin-polarised): 17 s on 16 vCPUs (AMD EPYC).", "r²SCAN single point (12 atoms, 108 k-points, spin-polarised): 18 s on 4 vCPUs (AMD EPYC).", "pymatgen, Ewald sums of magnetic dipoles: 1 s on 4 vCPUs (Intel Xeon).", "Together these used 5.8 vCPU-minutes."]}}